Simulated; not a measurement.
{"material": "amorphous SiO₂/largely crystalline HfO₂ with an oxide layer of Na", "family": "dipole layers between amorphous silica and largely crystalline hafnia", "design": {"dopant": "Na", "codopant": null, "share": 50}, "added_cations_1e14_per_cm2": {"Na": 7.26}, "method": "Learned potentials made this structure. NEP89 quenched the two films, and PET-MAD relaxed them, and then, with every mass set to 25 u, melted the middle of the stack at 5000 K, held it at 3200 K for 4.5 ps, cooled it to 1400 K in 9 ps and then to 100 K, and relaxed it. r²SCAN at 500 eV (PAW, Γ point, dipole correction) then relaxed it for up to 12 steps, towards 0.12 eV/Å. Atoms tagged 0 stayed where the potentials put them, and those tagged 2 moved as one body. The undoped stacks' and crystalline oxides' values were calculated beforehand in the DFT code, with the same PAW files. A threshold shift is the vacuum step of a blank, which is the same stack with a layer of HfO₂, less this stack's.", "check_against_measurements": "This method missed its check: for six elements, differences between mean shifts were 0.32 V off, where 0.25 was allowed and predicting no change gives 0.44. That supports a large change's direction, and not its size. The other quantities are unchecked. No measured shift was compared for Na.", "limits": "There is no silicon channel, gate metal or fixed charge, and the layer was put at the interface by hand. The potentials have no explicit long-range electrostatics. PET-MAD's energies favour large dipoles more than r²SCAN's do, so it probably exaggerates differences between layers. The slab's free faces can set its gap. The melt's height is fixed by an assumed volume for each oxide, which the added thickness mostly repeats.", "note": "This is one small glass. Its step scatters from glass to glass by 0.6 to 1.2 V, depending on the layer, so only the mean of many is a prediction. A state's shares are as the DFT code divides it among the atoms, and another division would give other shares.", "zero_of_the_shifts": "The blank only adds HfO₂ to HfO₂, which should shift nothing, yet its vacuum step lies 0.26 ± 0.05 V from that of the stack with no layer, for an unknown cause. So the zero of these shifts is unsure by about that much, and those from the blank were mostly more negative than the measured ones.", "threshold_shift_of_all_cells_V": {"mean": -1.595, "standard_error": 0.097, "cells": 127, "mean_from_the_stack_with_no_layer": -1.33}, "r2SCAN": {"vacuum_step_hafnia_less_silica_eV": -0.978, "slab_gap_eV": 3.812, "highest_filled_state_shares": {"O": 0.93, "Si": 0.05, "Hf": 0.0, "Na": 0.02}, "lowest_empty_state_shares": {"O": 0.4, "Si": 0.0, "Hf": 0.6, "Na": 0.0}, "threshold_shift_V": -0.917, "largest_force_left_eV_per_angstrom": 0.104, "dopants": {"Na": {"effective_coordination_number": 3.94, "oxygen_bond_angstrom": 2.349, "share_of_its_oxygens_on_Si": 0.88, "share_of_its_oxygens_on_Hf": 0.35}}, "Si_O_Si_bridges": 42, "oxygens_on_one_Si": 12, "O_O_bonds": 0}, "structure_from_the_learned_potentials": {"cell_angstrom": [10.5, 10.5, 28.0], "elements": "O O O O Si Si O Si Si Si Si O O Si O O O O Si O O O Si O O O Si Si O Si Si Si Si O O O O Si O O O Si O Si O O O O Si O O O O O O Si Si O Si O O O O O Si O O O O Si O O Hf O O O O O O O O O O O O O O Hf O Hf O Hf O O Hf O O O O O Hf Hf O Hf O O O O O Hf O Hf Hf Hf O Hf O Hf O Hf O O O O O O Hf Hf Hf O Hf O O O Hf Hf Hf O O O O Hf Hf O Na Na Na Na O Na Na O Na Na O O", "tags": "111001101011111101001001001001000101011101111011100000110100111010100101112111121122211222112212121121212222222112221212121211122212112121121112111111111111", "positions_angstrom": [[0.997, 1.761, 12.228], [0.478, 6.9, 13.304], [1.79, 3.992, 13.756], [1.158, 9.436, 7.238], [10.282, 9.322, 8.044], [6.193, 5.155, 13.932], [5.916, 0.421, 13.139], [3.871, 9.848, 6.552], [0.62, 3.143, 12.96], [7.702, 5.45, 6.503], [3.616, 0.322, 9.462], [4.174, 6.813, 10.886], [10.193, 4.326, 12.354], [0.054, 5.935, 12.084], [5.286, 8.602, 12.465], [10.039, 1.758, 10.088], [6.388, 6.367, 6.304], [2.317, 2.271, 15.501], [8.786, 3.986, 8.896], [4.925, 8.612, 6.382], [10.259, 4.586, 9.094], [4.45, 1.598, 8.873], [5.206, 7.167, 7.065], [6.887, 9.516, 15.278], [5.641, 7.363, 8.63], [8.546, 9.056, 5.464], [4.334, 7.31, 12.428], [4.771, 2.083, 7.36], [7.656, 3.997, 5.769], [1.2, 4.691, 9.795], [1.164, 9.407, 5.626], [3.706, 4.853, 7.96], [9.131, 0.048, 5.867], [4.837, 4.937, 9.144], [3.899, 6.18, 7.024], [8.056, 3.974, 10.366], [9.299, 10.493, 7.496], [7.838, 5.292, 11.329], [2.137, 0.768, 9.954], [5.453, 3.798, 14.111], [9.624, 7.906, 7.583], [1.029, 1.814, 10.538], [1.569, 8.818, 15.134], [7.154, 0.36, 14.34], [4.456, 10.342, 10.768], [0.422, 7.996, 5.218], [1.705, 3.314, 10.444], [6.699, 6.218, 10.65], [5.311, 6.323, 9.842], [3.931, 3.467, 7.128], [6.352, 2.299, 7.228], [4.395, 0.877, 6.317], [0.125, 0.099, 5.16], [2.744, 9.601, 5.367], [5.094, 6.24, 13.361], [1.188, 3.365, 15.192], [9.46, 7.758, 5.948], [1.178, 5.873, 10.919], [7.792, 2.586, 6.574], [8.871, 6.288, 5.727], [7.411, 4.896, 12.819], [7.11, 9.917, 10.888], [6.836, 5.861, 15.249], [8.246, 1.367, 5.585], [5.779, 10.004, 11.737], [8.867, 2.793, 7.785], [10.385, 2.7, 14.398], [2.251, 5.004, 8.659], [7.91, 5.144, 8.109], [1.732, 7.417, 14.32], [3.472, 9.816, 8.14], [10.132, 9.341, 9.612], [2.066, 2.113, 17.522], [5.646, 5.969, 18.446], [1.437, 9.29, 22.837], [0.62, 7.503, 17.224], [0.399, 5.627, 18.763], [0.408, 9.271, 18.888], [8.171, 7.513, 17.24], [6.68, 5.792, 22.84], [6.0, 0.529, 17.303], [5.698, 8.998, 18.52], [1.752, 7.54, 21.02], [9.495, 9.295, 22.787], [9.491, 5.799, 22.794], [0.75, 0.51, 17.105], [3.17, 4.077, 17.299], [5.532, 0.542, 22.408], [4.282, 4.049, 20.827], [8.124, 5.795, 21.318], [8.378, 5.722, 19.132], [4.381, 7.531, 18.782], [4.282, 0.542, 20.822], [7.007, 4.044, 21.024], [7.242, 5.584, 17.195], [7.006, 0.543, 21.024], [5.963, 3.926, 17.091], [4.238, 5.802, 22.785], [0.457, 2.373, 18.789], [2.967, 7.639, 13.221], [5.536, 4.044, 22.412], [4.599, 0.472, 18.725], [7.006, 7.544, 21.026], [4.615, 4.05, 18.668], [1.755, 0.542, 21.02], [9.534, 0.544, 20.834], [9.494, 2.293, 22.789], [6.68, 9.294, 22.84], [1.752, 4.046, 21.014], [2.87, 9.291, 21.304], [4.239, 9.295, 22.777], [9.846, 0.538, 18.703], [1.805, 9.222, 17.344], [0.289, 0.542, 22.415], [9.533, 4.046, 20.835], [5.531, 7.543, 22.412], [3.26, 0.424, 17.235], [0.29, 4.043, 22.416], [2.067, 6.176, 15.305], [0.287, 7.541, 22.418], [8.417, 9.322, 19.146], [1.436, 5.788, 22.838], [3.247, 7.595, 17.151], [1.436, 2.296, 22.831], [5.671, 2.298, 18.924], [3.213, 2.229, 19.179], [7.103, 2.231, 17.329], [2.872, 5.794, 21.307], [8.122, 9.294, 21.316], [4.239, 2.294, 22.776], [9.711, 3.996, 18.717], [6.68, 2.293, 22.836], [8.505, 3.974, 17.093], [0.764, 4.064, 16.58], [8.124, 2.293, 21.314], [9.691, 7.505, 18.683], [2.871, 2.295, 21.302], [8.575, 0.527, 17.148], [8.39, 2.271, 19.129], [9.534, 7.54, 20.834], [3.116, 5.833, 19.166], [1.897, 5.854, 17.367], [7.302, 9.435, 17.297], [4.281, 7.542, 20.824], [3.692, 4.697, 14.957], [9.408, 10.352, 11.634], [8.143, 2.898, 13.81], [4.85, 8.58, 14.925], [6.942, 1.707, 15.273], [10.367, 0.282, 14.952], [4.58, 1.878, 14.488], [3.128, 9.271, 19.177], [8.245, 8.056, 9.892], [8.243, 0.748, 9.378], [8.567, 0.426, 13.625], [9.103, 6.343, 11.42]]}, "structure_after_r2SCAN": {"cell_angstrom": [10.5, 10.5, 28.0], "elements": "O O O O Si Si O Si Si Si Si O O Si O O O O Si O O O Si O O O Si Si O Si Si Si Si O O O O Si O O O Si O Si O O O O Si O O O O O O Si Si O Si O O O O O Si O O O O Si O O Hf O O O O O O O O O O O O O O Hf O Hf O Hf O O Hf O O O O O Hf Hf O Hf O O O O O Hf O Hf Hf Hf O Hf O Hf O Hf O O O O O O Hf Hf Hf O Hf O O O Hf Hf Hf O O O O Hf Hf O Na Na Na Na O Na Na O Na Na O O", "tags": "111001101011111101001001001001000101011101111011100000110100111010100101112111121122211222112212121121212222222112221212121211122212112121121112111111111111", "positions_angstrom": [[0.718, 1.512, 12.047], [0.431, 6.562, 13.374], [1.614, 3.345, 13.809], [1.158, 9.436, 7.238], [10.282, 9.322, 8.044], [6.154, 4.79, 13.877], [6.113, 0.021, 13.069], [3.871, 9.848, 6.552], [0.367, 2.83, 12.885], [7.702, 5.45, 6.503], [3.668, 0.285, 9.468], [4.136, 6.579, 10.829], [10.173, 4.128, 12.244], [0.029, 5.73, 12.066], [5.242, 8.313, 12.357], [10.079, 1.733, 9.769], [6.388, 6.367, 6.304], [1.665, 1.353, 15.386], [8.786, 3.986, 8.896], [4.925, 8.612, 6.382], [10.254, 4.597, 9.105], [4.45, 1.598, 8.873], [5.206, 7.167, 7.065], [6.917, 8.796, 15.138], [5.641, 7.363, 8.63], [8.546, 9.056, 5.464], [4.312, 7.014, 12.383], [4.771, 2.083, 7.36], [7.656, 3.997, 5.769], [1.212, 4.609, 9.787], [1.164, 9.407, 5.626], [3.706, 4.853, 7.96], [9.131, 0.048, 5.867], [4.91, 4.88, 9.063], [3.899, 6.18, 7.024], [8.039, 3.898, 10.349], [9.299, 10.493, 7.496], [7.821, 5.189, 11.336], [2.19, 0.682, 9.986], [5.53, 3.346, 13.897], [9.624, 7.906, 7.583], [0.998, 1.71, 10.398], [1.639, 8.223, 15.208], [7.286, -0.338, 14.279], [4.544, 10.232, 10.725], [0.422, 7.996, 5.218], [1.702, 3.207, 10.404], [6.7, 6.134, 10.656], [5.341, 6.254, 9.799], [3.931, 3.467, 7.128], [6.352, 2.299, 7.228], [4.395, 0.877, 6.317], [0.125, 0.099, 5.16], [2.744, 9.601, 5.367], [5.061, 5.885, 13.295], [0.833, 2.689, 15.14], [9.46, 7.758, 5.948], [1.193, 5.755, 10.95], [7.792, 2.586, 6.574], [8.871, 6.288, 5.727], [7.428, 4.724, 12.819], [7.138, 9.574, 10.768], [6.602, 5.384, 15.318], [8.246, 1.367, 5.585], [5.831, 9.686, 11.649], [8.867, 2.793, 7.785], [9.974, 2.408, 14.226], [2.251, 5.004, 8.659], [7.91, 5.144, 8.109], [1.773, 6.89, 14.311], [3.472, 9.816, 8.14], [10.168, 9.3, 9.612], [2.103, 1.242, 17.367], [5.718, 5.066, 18.434], [1.523, 8.422, 22.718], [0.706, 6.682, 17.13], [0.492, 4.84, 18.713], [0.484, 8.382, 18.87], [8.292, 6.661, 17.12], [6.765, 4.924, 22.721], [6.172, -0.304, 17.307], [5.776, 8.025, 18.18], [1.837, 6.672, 20.901], [9.58, 8.427, 22.668], [9.577, 4.932, 22.676], [0.855, -0.399, 17.149], [3.166, 3.149, 17.051], [5.618, -0.325, 22.29], [4.368, 3.182, 20.708], [8.21, 4.928, 21.199], [8.442, 4.883, 19.027], [4.474, 6.654, 18.676], [4.367, -0.325, 20.703], [7.093, 3.177, 20.905], [7.266, 4.78, 17.159], [7.092, -0.324, 20.905], [5.999, 3.091, 16.96], [4.323, 4.934, 22.666], [0.532, 1.576, 18.621], [2.932, 7.23, 13.173], [5.622, 3.176, 22.293], [4.672, -0.34, 18.598], [7.092, 6.676, 20.908], [4.614, 3.182, 18.499], [1.841, -0.325, 20.901], [9.62, -0.324, 20.715], [9.579, 1.426, 22.67], [6.766, 8.426, 22.721], [1.838, 3.178, 20.895], [2.955, 8.424, 21.185], [4.324, 8.427, 22.658], [9.913, -0.323, 18.618], [1.9, 8.373, 17.324], [0.375, -0.326, 22.296], [9.619, 3.178, 20.716], [5.617, 6.675, 22.294], [3.389, -0.345, 17.056], [0.376, 3.175, 22.297], [2.138, 5.569, 15.16], [0.373, 6.673, 22.299], [8.475, 8.489, 19.021], [1.522, 4.921, 22.719], [3.347, 6.738, 17.05], [1.522, 1.428, 22.712], [5.733, 1.492, 18.831], [3.283, 1.378, 19.048], [7.207, 1.434, 17.288], [2.958, 4.926, 21.188], [8.208, 8.426, 21.197], [4.325, 1.427, 22.657], [9.811, 3.208, 18.59], [6.766, 1.426, 22.717], [8.528, 3.185, 17.013], [0.628, 3.506, 16.5], [8.21, 1.426, 21.196], [9.78, 6.663, 18.584], [2.957, 1.427, 21.183], [8.711, -0.313, 17.014], [8.492, 1.422, 19.022], [9.62, 6.673, 20.715], [3.19, 4.924, 19.001], [1.952, 5.046, 17.223], [7.434, 8.593, 17.12], [4.367, 6.674, 20.705], [3.543, 4.083, 14.412], [9.598, 9.957, 11.653], [7.694, 2.361, 13.587], [4.985, 7.438, 15.233], [7.051, 0.991, 15.242], [10.549, -0.464, 14.951], [4.865, 1.343, 14.595], [3.257, 8.444, 19.057], [8.323, 7.874, 9.764], [8.248, 0.591, 9.426], [8.724, -0.353, 13.632], [9.098, 6.216, 11.428]]}, "run_times": ["melt and quench of 2 cells with the learned potential PET-MAD, 64 runs (156 atoms): 2,113 to 5,849 s each on 4 vCPUs (AMD EPYC, Intel Xeon).", "r²SCAN relaxation, 127 runs (156 atoms): 108 to 734 s each on 16 vCPUs (AMD EPYC, Intel Xeon).", "HSE06 single point, 4 runs (156 atoms): 373 to 751 s each on 16 vCPUs (AMD EPYC, Intel Xeon)."]}